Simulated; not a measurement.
{"formula": "SiC", "crystal": "4H-SiC", "space_group": "P6_3mc", "property": "how much a point defect lowers the lattice thermal conductivity", "of": {"defect": "Cd on Si's site", "site": "2b (0.3333, 0.6667, 0.25)", "charge": -2, "unpaired_electrons": 0, "guest's_distance_from_that_site_in_r²SCAN_Å": 0.01, "masses_amu": {"Cd": 112.4, "Si": 28.1}, "1e20_per_cm3_as_percent_of_the_atoms": 0.1}, "series": ["Defects on Si's site in 4H-SiC, at a charge of −2, as scatterers of heat", "Cd on Si's site in 4H-SiC, at each charge, as a scatterer of heat", "Cd on Si's site in different crystals, at a charge of −2, as a scatterer of heat"], "method": {"programs": "VASP 6.6.1 for the forces, phono3py 4.13 for three-phonon scattering and the Boltzmann equation, FourPhonon 1.3 for four-phonon scattering, and our own scripts for the sum over the three lowest branches, isotope scattering (by Tamura's formula), relaxations, force constants and T-matrix", "steps": ["The defect's spin and starting structure were taken from a separate search of ours in VASP, among several structures. By that search's energies in r²SCAN, set against HSE06's band edges, this is its stable charge for Fermi levels from 1.63 to 3.14 eV above the valence-band top, in a gap of 3.14 eV.", "It was relaxed in r²SCAN in supercells of 72 and 256 sites, and from r²SCAN's structure in HSE06 and in PBEsol in 72, each at that method's own lattice constants, in a uniform background charge. Since one k-point can distort a defect in the small supercell, r²SCAN relaxed it there with 3 symmetric ones, and the force that one alone then leaves was taken out of the other two methods' relaxations. Its distances and stretching constants are given for the large supercell in r²SCAN, and for the small one in the other two.", "In each of those, force constants were calculated for the guest and its first neighbours, and for any far-moved or spin-bearing atoms and their neighbours, by moves of ±0.02 Å, with symmetry used for equivalent atoms. In r²SCAN's small supercell that was done for the nearest 17 atoms, out to about the second neighbours, and every method takes the outer ones' part from there. HSE06 and PBEsol take the change from the small supercell to the large one from r²SCAN. Further out, to about 8 Å, the change in the force constants comes from the defect's strain and the pure crystal's third-order constants.", "Each phonon's rate of scattering is the T-matrix's, which holds to all orders for one defect in an endless crystal (after Mingo and others, 2010). It's averaged over the defect's orientations, multiplied by the concentration, and added to the phonon's other rates. A rate that is given for a frequency is a weighted mean over the phonons within about 12% of it, each scaled to it as the fourth power (or within about 20% and as the square, for the pure crystal's). So near a sharp resonance it can be far from the rate at that very frequency. Mass and bonds interfere, so their separate parts don't add up to the whole. A resonance here is a frequency at which one scattering channel's phase shift rises through an odd multiple of π/2, where that channel scatters as strongly as it can. It may be sharp or very broad, and is counted only if the shift goes on by at least 0.1π before it falls back. The shifts are found with the crystal's spectrum smoothed over about 0.2% of its highest frequency, so a resonance that needs a sharper feature of that spectrum, such as a flat band's edge, isn't counted. In 200 tests on coarser grids of frequencies and wavevectors, 96% gave the same result within 3%. In the others the lowest resonance moved by up to 60%, or was found on only one grid.", "The pure crystal was relaxed in each method, at 0 K and with no thermal expansion. HSE06's was relaxed in r²SCAN with the hybrid's change in the forces and stress added, as found in a supercell of 72 atoms.", "Its harmonic force constants come from moving each atom by ±0.02 Å, in r²SCAN in a supercell of 256 atoms. HSE06's and PBEsol's are those, plus the method's own difference from r²SCAN in 72 atoms. Each supercell has one k-point, away from Γ, and a cutoff of 420 eV. The dipoles' long-range part has VASP's Born charges in PBEsol, and the electronic permittivity in r²SCAN from our DFT code. It's multiplied by 1.02 in HSE06 and 0.92 in PBEsol, as fitted to their distant force constants.", "Its third- and fourth-order constants were fitted to the forces in small, randomly shaken supercells, in r²SCAN and in PBEsol. HSE06 has no fit of its own. It takes r²SCAN's, with the third order multiplied by 1.03, the ratio of the two methods' cubic forces in one shaken supercell.", "The conductivity is the lattice's alone, with three-phonon, four-phonon and natural isotope scattering, and is a mean over directions unless one is named. Relaxation times were summed over a mesh of 3,703 wavevectors, except in the three lowest branches, which our own script summed over 6,000 distinct ones that crowd towards Γ. There the three- and four-phonon rates are interpolated, with the three-phonon ones near Γ calculated on meshes two and four times as fine. For longer waves than were calculated, both are taken to fall as the square of the frequency. What the full solution of the Boltzmann equation adds to the relaxation times' result was taken from a mesh of 1,125 wavevectors, and the tunnelling between branches was added."], "known_error": "This method missed our pass mark against measurements at 300 K. For 11 impurities that give few free carriers, r²SCAN's added thermal resistivity is typically off by a factor of 1.6, either way, where the mark was 1.5. The worst three are off by 2.5 to 3, and the conductivity itself typically by 22%. Of 21 pairs of their samples that differ clearly, 15 are in the right order. A twelfth impurity gave no result. It's much worse for dopants that give free carriers. For five in Si, 3C-SiC and GaN, the measured added resistivity is typically four times r²SCAN's, and can be far more, probably because the carriers' own scattering is left out. So these values aren't those of a crystal with that many free carriers. The change in the force constants is cut off beyond the nearest atoms, in every method alike. Against r²SCAN's own forces for a frozen sound wave, on ten dopants, that put the bonds' part of the scattering off by about 10% in the middle of the acoustic band, and by a typical factor of 1.5 (2.7 at worst) at the lowest frequencies tested, either way. Against published calculations of 12 defects, r²SCAN's added resistivity is within 40% for nine. For three shallow dopants it's about two to four times smaller than theirs, which we haven't explained."}, "results": {"r²SCAN": {"mean_conductivity_at_300_K_without_free_carriers_W_per_m_K": {"pure": 412, "1e17 per cm³": 407, "1e18 per cm³": 378, "1e19 per cm³": 297, "1e20 per cm³": 151, "1e21 per cm³": 47.3}, "defects_per_cm3_that_lower_it_by": {"a tenth": 1.3e+18, "half": 4.4e+19}, "with_1e20_defects_per_cm3": {"fall_at_300_K_percent": 63, "added_thermal_resistivity_at_300_K_m_K_per_kW": 4.2, "conductivity_at_300_K_with_part_of_the_scattering_W_per_m_K": {"the change of mass alone": 163, "the change of the bonds alone": 263}, "other_conductivities_W_per_m_K": {"across c, at 300 K": {"pure": 438, "with_defects": 157}, "along c, at 300 K": {"pure": 360, "with_defects": 141}, "at 200 K": {"pure": 898, "with_defects": 224}, "at 400 K": {"pure": 260, "with_defects": 117}, "at 600 K": {"pure": 150, "with_defects": 83.5}, "with boundaries that limit free paths to 20 nm, at 300 K": {"pure": 32.1, "with_defects": 25.4}, "with boundaries that limit free paths to 100 nm, at 300 K": {"pure": 93.8, "with_defects": 53.9}, "with boundaries that limit free paths to 1000 nm, at 300 K": {"pure": 233, "with_defects": 85.9}}, "below_which_half_of_the_heat_is_carried_by_relaxation_times_at_300_K": {"frequency_THz": {"pure": 5.1}, "free_path_nm": {"pure": 700}}, "mean_scattering_rates_of_phonons_at_300_K_per_ns": {"2 THz": {"by_the_defects": 1.3, "by_their_mass_alone": 0.82, "by_their_bonds_alone": 0.074, "in_the_pure_crystal": 1.9}, "3 THz": {"by_the_defects": 21, "by_their_mass_alone": 6.2, "by_their_bonds_alone": 0.41, "in_the_pure_crystal": 6.6}, "4 THz": {"by_the_defects": 690, "by_their_mass_alone": 40, "by_their_bonds_alone": 1.6, "in_the_pure_crystal": 6.6}, "6 THz": {"by_the_defects": 73, "by_their_mass_alone": 360, "by_their_bonds_alone": 27, "in_the_pure_crystal": 22}, "8 THz": {"by_the_defects": 69, "by_their_mass_alone": 83, "by_their_bonds_alone": 140, "in_the_pure_crystal": 30}, "12 THz": {"by_the_defects": 91, "by_their_mass_alone": 64, "by_their_bonds_alone": 75, "in_the_pure_crystal": 100}}}, "lowest_resonance": {"frequency_THz": 4.1}, "the_guest's_neighbours": [{"to": "4 C", "distance_Å": 2.15, "stretching_constant_eV_per_Å2": 8.9}], "Si's_neighbours_in_the_pure_crystal": [{"to": "4 C", "distance_Å": 1.89, "stretching_constant_eV_per_Å2": 10.0}], "principal_stiffnesses_against_moving_that_atom_alone_eV_per_Å2": {"Cd": [15.9, 16.2, 16.2], "Si in the pure crystal": [25.7, 26.5, 26.5]}}, "HSE06": {"mean_conductivity_at_300_K_without_free_carriers_W_per_m_K": {"pure": 454, "1e17 per cm³": 447, "1e18 per cm³": 412, "1e19 per cm³": 317, "1e20 per cm³": 158, "1e21 per cm³": 49.1}, "defects_per_cm3_that_lower_it_by": {"a tenth": 1.1e+18, "half": 3.9e+19}, "with_1e20_defects_per_cm3": {"fall_at_300_K_percent": 65, "added_thermal_resistivity_at_300_K_m_K_per_kW": 4.1, "conductivity_at_300_K_with_part_of_the_scattering_W_per_m_K": {"the change of mass alone": 171, "the change of the bonds alone": 285}, "other_conductivities_W_per_m_K": {"across c, at 300 K": {"pure": 482, "with_defects": 163}, "along c, at 300 K": {"pure": 396, "with_defects": 148}, "at 200 K": {"pure": 973, "with_defects": 231}, "at 400 K": {"pure": 287, "with_defects": 124}, "at 600 K": {"pure": 165, "with_defects": 88.3}, "with boundaries that limit free paths to 20 nm, at 300 K": {"pure": 33.0, "with_defects": 26.0}, "with boundaries that limit free paths to 100 nm, at 300 K": {"pure": 98.2, "with_defects": 55.5}, "with boundaries that limit free paths to 1000 nm, at 300 K": {"pure": 251, "with_defects": 88.6}}, "below_which_half_of_the_heat_is_carried_by_relaxation_times_at_300_K": {"frequency_THz": {"pure": 5.1}, "free_path_nm": {"pure": 820}}, "mean_scattering_rates_of_phonons_at_300_K_per_ns": {"2 THz": {"by_the_defects": 1.3, "by_their_mass_alone": 0.82, "by_their_bonds_alone": 0.074, "in_the_pure_crystal": 1.8}, "3 THz": {"by_the_defects": 20, "by_their_mass_alone": 6.2, "by_their_bonds_alone": 0.4, "in_the_pure_crystal": 6.0}, "4 THz": {"by_the_defects": 650, "by_their_mass_alone": 40, "by_their_bonds_alone": 1.6, "in_the_pure_crystal": 5.9}, "6 THz": {"by_the_defects": 75, "by_their_mass_alone": 350, "by_their_bonds_alone": 26, "in_the_pure_crystal": 20}, "8 THz": {"by_the_defects": 71, "by_their_mass_alone": 82, "by_their_bonds_alone": 140, "in_the_pure_crystal": 30}, "12 THz": {"by_the_defects": 91, "by_their_mass_alone": 65, "by_their_bonds_alone": 75, "in_the_pure_crystal": 91}}}, "lowest_resonance": {"frequency_THz": 4.1}, "the_guest's_neighbours": [{"to": "3 C", "distance_Å": 2.13, "stretching_constant_eV_per_Å2": 10.0}, {"to": "1 C", "distance_Å": 2.15, "stretching_constant_eV_per_Å2": 9.2}], "Si's_neighbours_in_the_pure_crystal": [{"to": "4 C", "distance_Å": 1.88, "stretching_constant_eV_per_Å2": 10.5}], "principal_stiffnesses_against_moving_that_atom_alone_eV_per_Å2": {"Cd": [16.3, 16.7, 16.7], "Si in the pure crystal": [26.4, 27.1, 27.1]}}, "PBEsol": {"mean_conductivity_at_300_K_without_free_carriers_W_per_m_K": {"pure": 415, "1e17 per cm³": 408, "1e18 per cm³": 375, "1e19 per cm³": 287, "1e20 per cm³": 145, "1e21 per cm³": 46.0}, "defects_per_cm3_that_lower_it_by": {"a tenth": 1.1e+18, "half": 3.8e+19}, "with_1e20_defects_per_cm3": {"fall_at_300_K_percent": 65, "added_thermal_resistivity_at_300_K_m_K_per_kW": 4.5, "conductivity_at_300_K_with_part_of_the_scattering_W_per_m_K": {"the change of mass alone": 157, "the change of the bonds alone": 265}, "other_conductivities_W_per_m_K": {"across c, at 300 K": {"pure": 440, "with_defects": 150}, "along c, at 300 K": {"pure": 363, "with_defects": 135}, "at 200 K": {"pure": 888, "with_defects": 213}, "at 400 K": {"pure": 262, "with_defects": 113}, "at 600 K": {"pure": 151, "with_defects": 80.0}, "with boundaries that limit free paths to 20 nm, at 300 K": {"pure": 31.6, "with_defects": 24.8}, "with boundaries that limit free paths to 100 nm, at 300 K": {"pure": 92.0, "with_defects": 52.2}, "with boundaries that limit free paths to 1000 nm, at 300 K": {"pure": 230, "with_defects": 82.6}}, "below_which_half_of_the_heat_is_carried_by_relaxation_times_at_300_K": {"frequency_THz": {"pure": 4.9}, "free_path_nm": {"pure": 850}}, "mean_scattering_rates_of_phonons_at_300_K_per_ns": {"2 THz": {"by_the_defects": 1.6, "by_their_mass_alone": 0.97, "by_their_bonds_alone": 0.084, "in_the_pure_crystal": 2.2}, "3 THz": {"by_the_defects": 30, "by_their_mass_alone": 7.7, "by_their_bonds_alone": 0.47, "in_the_pure_crystal": 6.0}, "4 THz": {"by_the_defects": 690, "by_their_mass_alone": 56, "by_their_bonds_alone": 1.9, "in_the_pure_crystal": 5.8}, "6 THz": {"by_the_defects": 64, "by_their_mass_alone": 270, "by_their_bonds_alone": 38, "in_the_pure_crystal": 23}, "8 THz": {"by_the_defects": 81, "by_their_mass_alone": 72, "by_their_bonds_alone": 120, "in_the_pure_crystal": 35}, "12 THz": {"by_the_defects": 91, "by_their_mass_alone": 61, "by_their_bonds_alone": 73, "in_the_pure_crystal": 100}}}, "lowest_resonance": {"frequency_THz": 3.9}, "the_guest's_neighbours": [{"to": "3 C", "distance_Å": 2.13, "stretching_constant_eV_per_Å2": 9.5}, {"to": "1 C", "distance_Å": 2.14, "stretching_constant_eV_per_Å2": 8.7}], "Si's_neighbours_in_the_pure_crystal": [{"to": "4 C", "distance_Å": 1.89, "stretching_constant_eV_per_Å2": 10.1}], "principal_stiffnesses_against_moving_that_atom_alone_eV_per_Å2": {"Cd": [15.3, 15.6, 15.6], "Si in the pure crystal": [24.6, 25.3, 25.3]}}}, "agreement": "At 300 K, 1e20 of these defects per cm³ lower the mean conductivity by 63% in r²SCAN, 65% in HSE06 and 65% in PBEsol. So the methods agree closely on the added resistivity, whose largest value is 1.09 times the smallest. Beside that of the Si that it replaces, the guest's mean stiffness is 39% lower in r²SCAN, 38% lower in HSE06 and 38% lower in PBEsol. In every method the change of mass alone scatters more than that of the bonds. The lowest resonance is at 4.1 THz in r²SCAN, 4.1 THz in HSE06 and 3.9 THz in PBEsol.", "structure": {"host": {"cell_in_Å": {"r²SCAN": {"a": 3.076, "c": 10.071}, "HSE06": {"a": 3.069, "c": 10.048}, "PBEsol": {"a": 3.079, "c": 10.08}}, "sites_in_r²SCAN": [["Si", "2a", 0.0, 0.0, 0.0], ["Si", "2b", 0.3333, 0.6667, 0.25], ["C", "2a", 0.0, 0.0, 0.1874], ["C", "2b", 0.3333, 0.6667, 0.4381]], "starting_structure": "a calculated one from the Alexandria database"}, "the_guest's_place_in_r²SCAN_as_fractions_of_the_cell": [0.332, 0.666, 0.251], "nearby_atoms_in_r²SCAN_in_Å_from_the_guest_with_x_along_a_and_y_in_the_plane_of_a_and_b": [["Cd", 0.0, 0.0, 0.0], ["C", 0.0, -2.02, -0.73], ["C", -1.75, 1.02, -0.74], ["C", 1.75, 1.01, -0.74], ["C", 0.0, 0.0, 2.16], ["Si", 1.52, -2.68, -0.03], ["Si", -3.08, 0.03, -0.03], ["Si", -1.52, -2.68, -0.03], ["Si", 0.0, -1.76, 2.54], ["Si", -1.53, 0.89, 2.54], ["Si", -1.56, 2.66, -0.03], ["Si", 3.09, 0.03, -0.03], ["Si", 1.53, 0.89, 2.54], ["Si", 1.57, 2.66, -0.03], ["Si", 0.0, -1.8, -2.53], ["Si", -1.56, 0.9, -2.53], ["Si", 1.56, 0.9, -2.53]]}, "notes": {"on all the methods": ["These values are for this defect alone, spread at random, with no clusters or precipitates. The higher concentrations may be far more than the crystal can dissolve.", "A charged defect comes with free carriers or with other defects that balance its charge, and their own scattering is left out, as is any heat that carriers conduct. For a shallow dopant, the free carriers can scatter more than the dopant does.", "The charge's pull on the ions is included only within the supercell. In 16 tests in r²SCAN, carrying it on to 11 Å by Coulomb's law typically raised the added resistivity by about 10% (from −4 to +21%), so it's probably a little low here, unless other charges screen that pull. The rates at the lowest frequencies typically rose by half, and at most nearly threefold, while some others fell. In 56 more tests it moved the lowest resonance by over 10% in about a tenth, and at most by a factor of two.", "Spin–orbit coupling is left out.", "In r²SCAN, the added resistivity at 1e20 per cm³ changes by 3.8% without the finest mesh of wavevectors, by relaxation times, and by 2.5% if the second neighbours' own force constants come from the strain alone.", "In the small supercell, one k-point leaves a force of up to 0.24 eV/Å in r²SCAN on the structure that was relaxed with several. So the defect feels its periodic images strongly there, and the other methods' differences from r²SCAN are less sure.", "The pure crystal's own force constants and scattering rates were calculated once beforehand, in 392 core-hours, which the runs below leave out.", "VASP prints its BRMIX warning once in a charged cell's first, rough run, since that starts from neutral atoms' density. That one is harmless."]}, "run_times": ["r²SCAN relaxation in VASP, 2 runs (72 to 256 atoms): 243 to 1,229 s each on 32 vCPUs (AMD EPYC, Intel Xeon).", "r²SCAN relaxation in VASP (72 atoms): 101 s on 16 vCPUs (AMD EPYC).", "r²SCAN force constants in VASP (72 atoms): 874 s on 16 vCPUs (Intel Xeon).", "the change in the force constants, and the supercell's stability, 4 runs: 1 to 2 s each on 4 vCPUs (AMD EPYC, Intel Xeon).", "r²SCAN force constants in VASP, 3 runs (256 atoms): 2,029 to 3,264 s each on 32 vCPUs (AMD EPYC, Intel Xeon).", "the T-matrix, and the Boltzmann equation in phono3py, 3 runs: 269 to 317 s each on 16 vCPUs (AMD EPYC, Intel Xeon).", "the scattering's phase shifts, for any resonances, 3 runs: 95 to 105 s each on 16 vCPUs (AMD EPYC, Intel Xeon).", "HSE06 relaxation in VASP (72 atoms): 245 s on 16 vCPUs (Intel Xeon).", "HSE06 force constants in VASP (72 atoms): 1,399 s on 16 vCPUs (AMD EPYC).", "PBEsol relaxation in VASP (72 atoms): 69 s on 16 vCPUs (AMD EPYC).", "PBEsol force constants in VASP (72 atoms): 311 s on 16 vCPUs (AMD EPYC)."]}